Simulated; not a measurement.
{"material": "amorphous SiO₂/largely crystalline HfO₂ with an oxide layer of 75% Nb and 25% Ga", "family": "dipole layers between amorphous silica and largely crystalline hafnia", "design": {"dopant": "Ga", "codopant": "Nb", "share": 75}, "added_cations_1e14_per_cm2": {"Ga": 1.81, "Nb": 5.44}, "method": "Learned potentials made this structure. NEP89 quenched the two films, and PET-MAD relaxed them, and then, with every mass set to 25 u, melted the middle of the stack at 5000 K, held it at 3200 K for 4.5 ps, cooled it to 1400 K in 9 ps and then to 100 K, and relaxed it. r²SCAN at 500 eV (PAW, Γ point, dipole correction) then relaxed it for up to 12 steps, towards 0.12 eV/Å. Atoms tagged 0 stayed where the potentials put them, and those tagged 2 moved as one body. The undoped stacks' and crystalline oxides' values were calculated beforehand in the DFT code, with the same PAW files. A threshold shift is the vacuum step of a blank, which is the same stack with a layer of HfO₂, less this stack's.", "check_against_measurements": "This method missed its check: for six elements, differences between mean shifts were 0.32 V off, where 0.25 was allowed and predicting no change gives 0.44. That supports a large change's direction, and not its size. The other quantities are unchecked. No measured shift was compared for Ga. No measured shift was compared for Nb.", "limits": "There is no silicon channel, gate metal or fixed charge, and the layer was put at the interface by hand. The potentials have no explicit long-range electrostatics. PET-MAD's energies favour large dipoles more than r²SCAN's do, so it probably exaggerates differences between layers. The slab's free faces can set its gap. The melt's height is fixed by an assumed volume for each oxide, which the added thickness mostly repeats.", "note": "This is one small glass. Its step scatters from glass to glass by 0.6 to 1.2 V, depending on the layer, so only the mean of many is a prediction. A state's shares are as the DFT code divides it among the atoms, and another division would give other shares.", "zero_of_the_shifts": "The blank only adds HfO₂ to HfO₂, which should shift nothing, yet its vacuum step lies 0.26 ± 0.05 V from that of the stack with no layer, for an unknown cause. So the zero of these shifts is unsure by about that much, and those from the blank were mostly more negative than the measured ones. This layer's mean shift is negative from the blank and positive from the stack with no layer, so the calculation doesn't show which way it moves a threshold.", "threshold_shift_of_all_cells_V": {"mean": -0.053, "standard_error": 0.064, "cells": 125, "mean_from_the_stack_with_no_layer": 0.201}, "r2SCAN": {"vacuum_step_hafnia_less_silica_eV": -1.328, "slab_gap_eV": 3.425, "highest_filled_state_shares": {"O": 0.95, "Si": 0.0, "Hf": 0.04, "Nb": 0.0, "Ga": 0.0}, "lowest_empty_state_shares": {"O": 0.32, "Si": 0.0, "Hf": 0.05, "Nb": 0.63, "Ga": 0.0}, "threshold_shift_V": -0.374, "largest_force_left_eV_per_angstrom": 0.067, "dopants": {"Ga": {"effective_coordination_number": 4.15, "oxygen_bond_angstrom": 1.872, "share_of_its_oxygens_on_Si": 0.11, "share_of_its_oxygens_on_Hf": 0.56}, "Nb": {"effective_coordination_number": 4.61, "oxygen_bond_angstrom": 1.923, "share_of_its_oxygens_on_Si": 0.07, "share_of_its_oxygens_on_Hf": 0.74}}, "Si_O_Si_bridges": 46, "oxygens_on_one_Si": 4, "O_O_bonds": 0}, "structure_from_the_learned_potentials": {"cell_angstrom": [10.5, 10.5, 29.0], "elements": "O O O O O Si Si Si Si O Si Si O O O O O O O O Si Si O O Si Si O O O O Si O O Si Si O O Si O O Si Si Si Si O Si O O O O O O Si Si O O O Si O O O O O Si O O O O O Si O O Hf O Hf Hf Hf Hf O O O O O O O O O O O Hf O O O O O O O O O O O O O O Hf Hf Hf O O O O O Hf Hf Hf O O O O O Hf Hf Hf Hf Hf Hf O Hf O Hf Hf O O O O O Hf Hf O O Hf O O O O Nb O Nb O Nb O Ga O Nb O O O O O Ga Nb O O O O O O O O Nb", "tags": "01101001111001001110010101100011110000111111101110000111000000000011100122111121112121122122212112121221121221212121121212212222112211112122211211111111111111111111111111", "positions_angstrom": [[1.5, 6.109, 8.364], [10.311, 2.198, 11.233], [0.693, 10.2, 11.263], [9.453, 1.032, 5.037], [8.232, 1.32, 15.649], [4.208, 8.184, 6.042], [9.647, 2.476, 5.832], [9.328, 6.35, 11.403], [1.821, 9.218, 10.569], [3.342, 9.705, 10.14], [7.761, 3.642, 9.142], [3.072, 6.487, 8.23], [7.533, 4.379, 7.733], [9.695, 4.786, 11.709], [8.498, 3.562, 5.418], [2.8, 2.696, 7.356], [2.404, 1.745, 9.713], [1.423, 4.036, 10.432], [5.148, 7.415, 11.732], [9.347, 2.106, 7.395], [7.524, 4.675, 6.147], [10.344, 3.717, 10.675], [7.769, 8.031, 7.476], [4.166, 3.519, 10.669], [6.704, 9.218, 7.505], [0.321, 7.175, 8.706], [7.758, 6.672, 11.6], [3.265, 4.152, 5.272], [8.193, 6.123, 5.762], [9.105, 8.671, 5.236], [2.625, 2.962, 10.828], [6.406, 2.489, 11.847], [9.55, 0.367, 9.417], [7.035, 1.295, 10.94], [9.963, 10.041, 5.548], [0.976, 9.902, 5.029], [5.645, 8.907, 6.32], [2.952, 1.328, 8.22], [5.805, 0.262, 10.742], [3.994, 1.649, 17.906], [6.336, 6.49, 12.412], [3.625, 7.028, 11.333], [9.889, 0.67, 10.946], [5.67, 3.819, 11.236], [9.778, 6.715, 9.869], [2.338, 2.895, 5.799], [8.362, 0.571, 11.6], [3.608, 6.668, 9.764], [6.647, 4.378, 10.056], [3.351, 7.867, 7.395], [0.69, 3.065, 5.667], [9.98, 10.101, 7.17], [4.397, 5.188, 5.91], [4.831, 10.156, 9.597], [5.775, 9.066, 8.854], [5.729, 4.978, 12.339], [5.934, 4.643, 5.707], [2.359, 10.478, 5.644], [3.961, 5.355, 7.478], [3.424, 9.337, 5.222], [2.252, 0.192, 7.276], [2.692, 1.472, 5.049], [4.458, 0.77, 8.484], [8.807, 7.499, 6.369], [10.143, 7.243, 7.232], [4.354, 6.725, 5.295], [1.086, 8.501, 9.304], [9.345, 3.863, 9.417], [7.467, 2.045, 9.505], [9.003, 0.622, 7.952], [7.481, 0.161, 7.522], [3.015, 5.911, 12.349], [3.936, 5.023, 23.542], [5.086, 3.272, 23.967], [7.738, 8.484, 19.861], [3.317, 4.232, 16.557], [0.198, 10.266, 18.571], [7.304, 6.519, 15.756], [10.336, 3.282, 23.971], [3.862, 10.181, 19.653], [4.132, 3.132, 19.898], [1.564, 3.231, 20.294], [2.644, 3.28, 23.918], [6.642, 3.412, 20.338], [5.406, 5.023, 22.153], [9.939, 5.186, 18.451], [9.138, 7.002, 20.01], [5.405, 8.525, 22.151], [10.332, 10.281, 23.966], [8.24, 9.925, 16.402], [7.89, 10.279, 23.917], [7.932, 8.529, 21.959], [5.407, 1.526, 22.148], [6.04, 8.722, 18.775], [2.641, 10.276, 23.914], [5.167, 3.458, 16.524], [3.299, 5.905, 15.65], [2.685, 1.532, 21.959], [8.825, 9.376, 18.326], [2.683, 8.53, 21.954], [4.434, 8.439, 14.429], [5.083, 10.275, 23.964], [5.081, 6.773, 23.966], [7.24, 6.266, 17.956], [4.879, 10.28, 17.766], [1.271, 10.281, 22.441], [2.892, 1.504, 19.742], [7.934, 5.027, 21.962], [10.332, 6.778, 23.967], [3.784, 8.242, 17.844], [7.889, 6.782, 23.917], [6.313, 9.969, 16.458], [6.524, 3.276, 22.441], [7.856, 1.771, 19.879], [1.274, 3.282, 22.443], [10.309, 3.01, 16.73], [6.63, 6.679, 20.284], [7.936, 1.531, 21.96], [7.26, 10.35, 20.44], [7.893, 3.279, 23.918], [8.082, 5.081, 19.64], [3.934, 8.524, 23.54], [9.184, 8.528, 23.545], [3.079, 4.912, 19.867], [6.52, 6.775, 22.442], [9.187, 5.028, 23.546], [2.64, 6.78, 23.91], [3.939, 1.525, 23.542], [1.567, 6.565, 20.278], [0.177, 3.265, 18.726], [6.522, 10.277, 22.441], [0.155, 8.53, 22.155], [4.017, 6.842, 19.936], [1.396, 10.257, 20.275], [6.33, 1.263, 18.55], [2.329, 2.802, 15.524], [9.188, 1.53, 23.546], [2.735, 8.441, 19.751], [0.157, 1.534, 22.155], [2.685, 5.025, 21.957], [1.269, 6.779, 22.438], [9.535, 1.375, 18.877], [1.785, 7.739, 14.709], [0.155, 5.029, 22.153], [4.615, 5.031, 18.372], [5.428, 6.919, 18.447], [9.229, 3.449, 20.142], [1.796, 0.86, 16.002], [5.423, 7.03, 16.492], [1.457, 6.543, 13.32], [8.442, 8.116, 15.706], [1.391, 2.925, 13.798], [1.176, 4.896, 13.971], [8.995, 3.02, 15.46], [10.048, 2.832, 13.987], [0.175, 10.408, 16.558], [6.629, 6.788, 13.943], [7.424, 3.595, 18.106], [8.123, 4.708, 15.434], [0.167, 6.751, 19.068], [5.6, 3.066, 18.314], [1.035, 8.317, 18.507], [10.323, 7.108, 12.462], [2.431, 2.571, 12.368], [1.391, 0.816, 14.301], [2.346, 8.093, 11.669], [1.491, 1.439, 18.218], [2.057, 4.461, 18.137], [3.161, 10.083, 16.303], [3.524, 7.856, 15.733]]}, "structure_after_r2SCAN": {"cell_angstrom": [10.5, 10.5, 29.0], "elements": "O O O O O Si Si Si Si O Si Si O O O O O O O O Si Si O O Si Si O O O O Si O O Si Si O O Si O O Si Si Si Si O Si O O O O O O Si Si O O O Si O O O O O Si O O O O O Si O O Hf O Hf Hf Hf Hf O O O O O O O O O O O Hf O O O O O O O O O O O O O O Hf Hf Hf O O O O O Hf Hf Hf O O O O O Hf Hf Hf Hf Hf Hf O Hf O Hf Hf O O O O O Hf Hf O O Hf O O O O Nb O Nb O Nb O Ga O Nb O O O O O Ga Nb O O O O O O O O Nb", "tags": "01101001111001001110010101100011110000111111101110000111000000000011100122111121112121122122212112121221121221212121121212212222112211112122211211111111111111111111111111", "positions_angstrom": [[1.5, 6.109, 8.364], [10.319, 2.194, 11.216], [0.692, 10.194, 11.26], [9.453, 1.032, 5.037], [8.247, 1.253, 15.577], [4.208, 8.184, 6.042], [9.647, 2.476, 5.832], [9.338, 6.342, 11.399], [1.824, 9.216, 10.567], [3.343, 9.703, 10.132], [7.759, 3.638, 9.138], [3.072, 6.487, 8.23], [7.533, 4.379, 7.733], [9.7, 4.776, 11.694], [8.498, 3.562, 5.418], [2.8, 2.696, 7.356], [2.4, 1.739, 9.711], [1.423, 4.033, 10.396], [5.153, 7.405, 11.718], [9.347, 2.106, 7.395], [7.524, 4.675, 6.147], [10.348, 3.712, 10.657], [7.769, 8.031, 7.476], [4.172, 3.512, 10.64], [6.704, 9.218, 7.505], [0.322, 7.176, 8.704], [7.766, 6.655, 11.596], [3.265, 4.152, 5.272], [8.193, 6.123, 5.762], [9.105, 8.671, 5.236], [2.627, 2.968, 10.809], [6.406, 2.489, 11.84], [9.557, 0.37, 9.413], [7.032, 1.295, 10.935], [9.963, 10.041, 5.548], [0.976, 9.902, 5.029], [5.645, 8.907, 6.32], [2.952, 1.328, 8.22], [5.802, 0.264, 10.737], [3.997, 1.634, 17.86], [6.338, 6.478, 12.397], [3.627, 7.02, 11.326], [9.89, 0.668, 10.942], [5.667, 3.814, 11.222], [9.784, 6.711, 9.866], [2.338, 2.895, 5.799], [8.361, 0.57, 11.592], [3.614, 6.666, 9.757], [6.65, 4.375, 10.052], [3.351, 7.867, 7.395], [0.69, 3.065, 5.667], [9.98, 10.101, 7.17], [4.397, 5.188, 5.91], [4.831, 10.153, 9.594], [5.778, 9.066, 8.854], [5.722, 4.968, 12.328], [5.934, 4.643, 5.707], [2.359, 10.478, 5.644], [3.961, 5.355, 7.478], [3.424, 9.337, 5.222], [2.252, 0.192, 7.276], [2.692, 1.472, 5.049], [4.458, 0.77, 8.484], [8.807, 7.499, 6.369], [10.143, 7.243, 7.232], [4.354, 6.725, 5.295], [1.088, 8.498, 9.306], [9.344, 3.854, 9.404], [7.462, 2.04, 9.498], [9.003, 0.622, 7.952], [7.481, 0.161, 7.522], [3.012, 5.897, 12.33], [3.924, 5.004, 23.484], [5.074, 3.253, 23.909], [7.735, 8.476, 19.797], [3.308, 4.244, 16.52], [0.199, 10.258, 18.495], [7.297, 6.448, 15.732], [10.324, 3.262, 23.913], [3.859, 10.157, 19.602], [4.12, 3.114, 19.852], [1.555, 3.202, 20.238], [2.632, 3.26, 23.86], [6.623, 3.401, 20.276], [5.394, 5.004, 22.095], [9.913, 5.155, 18.407], [9.129, 6.984, 19.943], [5.393, 8.506, 22.093], [10.32, 10.261, 23.908], [8.234, 9.861, 16.33], [7.878, 10.26, 23.858], [7.92, 8.51, 21.901], [5.395, 1.507, 22.09], [6.033, 8.688, 18.732], [2.629, 10.257, 23.856], [5.169, 3.467, 16.492], [3.299, 5.885, 15.575], [2.673, 1.512, 21.9], [8.818, 9.366, 18.254], [2.671, 8.511, 21.896], [4.446, 8.417, 14.361], [5.071, 10.256, 23.905], [5.069, 6.754, 23.908], [7.205, 6.185, 17.906], [4.896, 10.259, 17.736], [1.259, 10.262, 22.382], [2.884, 1.485, 19.693], [7.922, 5.008, 21.903], [10.32, 6.758, 23.909], [3.78, 8.198, 17.814], [7.877, 6.763, 23.859], [6.317, 9.9, 16.423], [6.513, 3.256, 22.383], [7.853, 1.758, 19.81], [1.262, 3.263, 22.385], [10.285, 2.988, 16.682], [6.616, 6.659, 20.217], [7.924, 1.512, 21.902], [7.26, 10.332, 20.376], [7.881, 3.26, 23.86], [8.078, 5.053, 19.593], [3.922, 8.505, 23.481], [9.172, 8.509, 23.486], [3.055, 4.895, 19.818], [6.508, 6.756, 22.384], [9.175, 5.008, 23.487], [2.628, 6.761, 23.852], [3.927, 1.506, 23.484], [1.545, 6.541, 20.219], [0.166, 3.244, 18.672], [6.51, 10.257, 22.383], [0.143, 8.511, 22.096], [4.001, 6.822, 19.906], [1.39, 10.248, 20.209], [6.316, 1.227, 18.504], [2.331, 2.796, 15.502], [9.176, 1.511, 23.488], [2.724, 8.421, 19.696], [0.145, 1.515, 22.097], [2.673, 5.006, 21.898], [1.258, 6.76, 22.38], [9.54, 1.354, 18.835], [1.798, 7.733, 14.701], [0.143, 5.01, 22.094], [4.57, 5.011, 18.319], [5.406, 6.884, 18.417], [9.221, 3.423, 20.1], [1.846, 0.826, 15.951], [5.413, 6.997, 16.453], [1.467, 6.538, 13.316], [8.451, 8.031, 15.69], [1.404, 2.934, 13.791], [1.17, 4.89, 13.96], [8.988, 2.965, 15.402], [10.061, 2.789, 13.943], [0.225, 10.384, 16.489], [6.617, 6.76, 13.931], [7.436, 3.493, 18.071], [8.111, 4.646, 15.368], [0.156, 6.727, 18.994], [5.578, 3.035, 18.273], [1.019, 8.302, 18.458], [10.334, 7.098, 12.455], [2.435, 2.6, 12.354], [1.471, 0.8, 14.248], [2.358, 8.094, 11.665], [1.5, 1.423, 18.151], [2.031, 4.463, 18.089], [3.225, 10.05, 16.255], [3.562, 7.845, 15.684]]}, "run_times": ["melt and quench of 2 cells with the learned potential PET-MAD, 64 runs (170 atoms): 2,083 to 6,668 s each on 4 vCPUs (AMD EPYC, Intel Xeon).", "r²SCAN relaxation, 128 runs (170 atoms): 102 to 1,479 s each on 16 vCPUs (AMD EPYC, Intel Xeon).", "HSE06 single point, 4 runs (170 atoms): 487 to 857 s each on 16 vCPUs (AMD EPYC, Intel Xeon)."]}